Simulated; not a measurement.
{"formula": "MgTe2", "space_group": "Pa-3", "property": "Bader charges", "method": {"name": "r²SCAN+rVV10, with Bader's analysis of the density", "program": "our DFT code", "known_error": "In our tests on over 100 crystals, our DFT code's and VASP's mean charges of an element differed by 0.01 e in the median, and by about 0.3 e at most, in perchlorates, where our DFT code's match a calculation with all the electrons."}, "notes": ["A Bader charge is not an oxidation state: in a salt it's usually smaller, and in an alloy it also counts how the atoms share the space.", "Our own script averages the atoms' charges, and gives any maximum of the density on a bond between two like atoms of a non-metal or metalloid to those atoms.", "The values leave out spin–orbit coupling.", "The remaining notes are on the crystal's structure and ground state.", "The gap in r²SCAN+rVV10 is typically 20 to 30% too narrow, by our tests."], "values": {"mean_charges_e": {"Mg": 1.63, "Te": -0.81}, "mean_basin_volumes_Å3": {"Mg": 6.7, "Te": 40.3}}, "structure": {"cell": {"a": 7.044}, "sites": [["Mg", "4a", 0, 0, 0], ["Te", "8c", 0.3868, 0.3868, 0.3868]], "relaxed_in": "r²SCAN+rVV10", "starting_structure": "a measured one from the Crystallography Open Database"}, "ground_state": {"method": "r²SCAN+rVV10", "program": "our DFT code", "energy_above_hull_meV_per_atom": 0, "magnetic_order": "none"}, "run_times": {"this_property": ["Our DFT code, r²SCAN+rVV10 single point with Bader charges (12 atoms, 108 k-points): 12 s on 4 vCPUs (AMD EPYC)."]}}